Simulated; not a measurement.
{"material": "amorphous Hf₅₉Zr₄₁ oxide", "family": "amorphous high-κ oxides", "design": {"base": "Zr", "second": "Hf", "second_percent": 59, "third": null, "third_percent": 0, "fourth": null, "fourth_percent": 0, "nitrogen": 0}, "nominal_atomic_percent": {"Hf": 19.67, "O": 66.67, "Zr": 13.67}, "method": "One cell of this glass, which learned potentials quenched from the melt and DFT then relaxed. One cell's values scatter about the glass's. Springs kept the hot anions from pairing. So fast a quench leaves more disorder than a real glass has, and the composition may really crystallise or unmix. VASP then calculated the cells in r²SCAN+rVV10 at one k-point, without spin. A cell counts as relaxed if no force is over 0.15 eV/Å. A learned potential proposes how the ions follow a strain or a field, and directions in which it slides are pinned. That can leave one cell's modulus a fifth too high. The moduli are Voigt's averages, an upper bound. Neighbours are counted within 1.32 times the cation's usual distance to its three nearest anions, and their means are over the cations. The mean bond length averages each kind of bond's median. The formation energy is from the elements' crystals and molecules, whose runs had their own cutoff and k-meshes, with no correction. The electrons' responses are plain r²SCAN's. The spectrum is of independent electrons on a finer mesh, with the empty bands raised by HSE06's shift. Tauc's line is fitted where α is 30,000 to 200,000 per cm, and no gap is given where it ends well below the cells' lowest transitions. The index is at 633 nm, from ε∞ in a finite field, with that spectrum's dispersion.", "check_against_measurements": {"summary": "Against measurements on dense films and bulk glasses of oxides and oxynitrides, this method's mean error, and its root-mean-square error in a change, were: density 1% low and 5% (45 cases); Young's modulus 18% low and 21% (29 cases); index 1% high and 3% (34 cases); dielectric constant κ 3% low and 37% (76 cases); Tauc gap 13% low and 23% (31 cases, and 1 with no value). Over amorphous materials of all sorts, they were 1% high and 2% for 50 bond lengths, and 1% high and 13% for 53 coordination numbers. No formation energy or thermal conductivity was compared.", "properties": {"density": {"bar": "met", "least_change_taken_as_resolved": "12%"}, "Young's modulus": {"bar": "missed, with an error in a change of 21% (23% among films), against a bar of 11% and 64% for predicting no change", "least_change_taken_as_resolved": "26%"}, "refractive index": {"bar": "missed, with an error in a change of 4.1% among films, against a bar of 3.5% and 19% for predicting no change", "least_change_taken_as_resolved": "7%"}, "dielectric constant κ": {"bar": "missed, with an error in a change of 37% (45% among films), against a bar of 15% and 90% for predicting no change", "least_change_taken_as_resolved": "57%"}, "Tauc gap": {"bar": "missed, with an error in a change of 23%, against a bar of 9% and 39% for predicting no change", "least_change_taken_as_resolved": "26%"}, "mean bond length": {"bar": "missed, with an error in a change of 2.7% among films, against a bar of 2% and 22% for predicting no change", "least_change_taken_as_resolved": "4%"}, "mean coordination number": {"bar": "missed, with an error in a change of 13% (15% among films), against a bar of 10% and 69% for predicting no change", "least_change_taken_as_resolved": "17%"}}}, "known_limit": "In the comparison with measurements, five of nine films with much La or Zr had a calculated κ of 1.6 to 1.8 times the measured one, though two of LaLuO₃ had a third too little. So a rise in κ that comes from adding either may not be real.", "atoms_in_the_cell": {"Hf": 20, "O": 68, "Zr": 14}, "density_g_per_cm3": 8.133, "youngs_modulus_gpa": 169.945, "mean_coordination": 6.706, "mean_bond_length_angstrom": 2.126, "formation_energy_ev_per_atom": -3.715, "static_dielectric_constant": 22.736, "refractive_index": 2.173, "tauc_gap_ev": 5.151, "bulk_modulus_gpa": 145.634, "shear_modulus_gpa": 65.087, "electronic_dielectric_constant": 4.572, "hse06_gap_between_levels_at_gamma_ev": 4.869, "failures": [], "structure_from_the_learned_potential": {"cubic_cell_side_angstrom": 10.697, "positions_angstrom": {"Hf": [[5.607, 5.69, 5.784], [7.522, 7.642, 8.541], [4.59, 2.512, 5.534], [4.676, 6.784, 10.552], [3.082, 5.302, 7.904], [0.918, 10.584, 1.074], [8.878, 7.207, 5.095], [5.789, 1.056, 8.254], [1.542, 4.763, 0.631], [6.36, 1.987, 2.701], [2.236, 8.843, 9.284], [3.368, 10.152, 4.089], [0.432, 3.439, 7.115], [3.141, 6.527, 2.846], [6.089, 5.138, 2.678], [7.984, 3.601, 8.249], [4.571, 8.685, 7.013], [4.869, 3.409, 10.492], [9.383, 2.466, 1.41], [7.771, 10.197, 0.331]], "O": [[4.339, 4.239, 6.548], [6.354, 7.779, 10.133], [9.42, 10.454, 6.678], [9.223, 5.154, 4.92], [0.685, 1.707, 1.953], [6.077, 4.99, 0.514], [3.351, 5.656, 1.017], [4.201, 1.601, 9.494], [4.48, 5.557, 4.01], [5.183, 7.022, 2.054], [4.33, 5.01, 9.405], [3.905, 9.905, 8.528], [7.779, 8.919, 4.424], [5.072, 9.307, 5.077], [7.763, 1.198, 1.483], [7.931, 1.416, 8.577], [9.807, 6.907, 3.312], [7.146, 4.52, 6.565], [1.202, 5.564, 6.965], [9.782, 0.521, 0.185], [6.037, 9.721, 1.674], [1.167, 10.354, 8.103], [9.134, 2.773, 6.639], [8.456, 8.758, 1.513], [10.199, 4.457, 1.315], [9.596, 6.731, 10.374], [2.673, 9.186, 6.032], [6.352, 1.744, 6.347], [1.094, 7.878, 7.86], [1.699, 6.096, 4.266], [3.634, 7.326, 8.727], [9.806, 2.94, 3.508], [1.792, 3.898, 2.639], [6.117, 3.587, 4.367], [6.119, 3.044, 8.958], [0.723, 8.757, 10.629], [6.307, 9.919, 7.237], [4.819, 3.548, 2.166], [3.751, 6.728, 6.334], [3.891, 1.277, 6.926], [0.287, 9.361, 2.411], [7.678, 6.344, 1.92], [7.632, 5.618, 9.05], [1.403, 0.033, 4.341], [3.594, 8.531, 0.27], [5.181, 0.87, 4.066], [7.629, 3.642, 2.336], [3.028, 2.152, 4.201], [0.02, 8.24, 5.365], [8.542, 3.333, 10.408], [2.312, 3.377, 7.979], [6.135, 7.262, 7.093], [4.985, 1.525, 1.167], [3.047, 8.39, 3.394], [6.141, 10.618, 9.929], [0.92, 1.555, 6.232], [2.331, 0.142, 10.293], [0.795, 3.833, 5.146], [7.733, 1.365, 4.182], [2.979, 0.208, 2.103], [1.529, 5.631, 9.537], [6.891, 6.468, 4.334], [2.77, 3.146, 0.248], [8.556, 9.356, 9.271], [9.889, 4.529, 8.319], [1.144, 6.392, 1.835], [9.046, 7.162, 7.193], [0.314, 1.977, 8.745]], "Zr": [[0.597, 10.113, 6.124], [0.076, 5.033, 3.47], [3.122, 2.336, 2.097], [8.206, 5.253, 0.291], [0.926, 2.089, 4.213], [4.396, 10.442, 0.252], [10.546, 6.42, 8.552], [6.866, 8.134, 2.642], [1.749, 7.261, 5.84], [10.328, 7.779, 1.494], [8.151, 3.333, 5.005], [6.767, 10.57, 5.291], [2.397, 1.343, 8.453], [9.629, 0.443, 8.571]]}}, "structure_relaxed_by_dft": {"cubic_cell_side_angstrom": 10.661, "positions_angstrom": {"Hf": [[5.601, 5.687, 5.765], [7.529, 7.626, 8.536], [4.565, 2.504, 5.495], [4.679, 6.753, 10.503], [3.078, 5.327, 7.842], [0.935, 10.522, 1.108], [8.871, 7.16, 5.063], [5.769, 1.085, 8.224], [1.525, 4.753, 0.575], [6.303, 1.96, 2.675], [2.229, 8.824, 9.26], [3.341, 10.072, 4.118], [0.437, 3.467, 7.098], [3.115, 6.416, 2.814], [6.081, 5.103, 2.666], [7.953, 3.608, 8.222], [4.574, 8.666, 7.022], [4.813, 3.421, 10.461], [9.349, 2.449, 1.38], [7.734, 10.165, 0.33]], "O": [[4.329, 4.229, 6.506], [6.358, 7.796, 10.134], [9.395, 10.421, 6.686], [9.186, 5.1, 4.902], [0.769, 1.709, 1.972], [6.042, 5.004, 0.501], [3.357, 5.605, 0.954], [4.19, 1.628, 9.46], [4.462, 5.493, 4.001], [5.131, 6.995, 2.058], [4.336, 5.008, 9.329], [3.896, 9.889, 8.542], [7.773, 8.86, 4.428], [5.085, 9.234, 5.037], [7.702, 1.223, 1.426], [7.902, 1.428, 8.548], [9.781, 6.839, 3.284], [7.112, 4.486, 6.522], [1.212, 5.595, 6.895], [9.771, 0.546, 0.226], [5.993, 9.705, 1.683], [1.118, 10.36, 8.18], [9.125, 2.752, 6.634], [8.414, 8.749, 1.537], [10.177, 4.434, 1.301], [9.505, 6.744, 10.268], [2.725, 9.226, 6.066], [6.352, 1.765, 6.304], [1.127, 7.942, 7.727], [1.684, 5.971, 4.235], [3.656, 7.337, 8.671], [9.767, 2.874, 3.479], [1.855, 3.972, 2.566], [6.096, 3.534, 4.305], [6.111, 3.047, 8.961], [0.709, 8.73, 10.59], [6.281, 9.904, 7.222], [4.778, 3.54, 2.121], [3.772, 6.726, 6.295], [3.892, 1.3, 6.917], [0.261, 9.296, 2.422], [7.648, 6.341, 1.897], [7.552, 5.592, 9.004], [1.365, 10.63, 4.387], [3.565, 8.469, 0.288], [5.138, 0.858, 4.066], [7.601, 3.627, 2.279], [2.974, 2.132, 4.178], [0.037, 8.187, 5.318], [8.55, 3.334, 10.344], [2.307, 3.416, 7.964], [6.142, 7.241, 7.089], [4.896, 1.502, 1.185], [2.917, 8.211, 3.646], [6.118, 10.604, 9.889], [0.969, 1.527, 6.302], [2.34, 0.149, 10.298], [0.787, 3.772, 5.123], [7.699, 1.324, 4.133], [2.949, 0.107, 2.149], [1.557, 5.72, 9.48], [6.871, 6.429, 4.304], [2.721, 3.122, 0.204], [8.552, 9.36, 9.256], [9.852, 4.582, 8.255], [1.158, 6.39, 1.78], [9.02, 7.169, 7.16], [0.313, 2.057, 8.784]], "Zr": [[0.603, 10.012, 6.202], [0.07, 4.964, 3.437], [3.048, 2.304, 2.081], [8.155, 5.238, 0.271], [0.883, 1.997, 4.268], [4.387, 10.38, 0.248], [10.552, 6.465, 8.461], [6.822, 8.106, 2.647], [1.826, 7.278, 5.673], [10.264, 7.732, 1.472], [8.114, 3.274, 5.001], [6.758, 10.516, 5.27], [2.377, 1.388, 8.456], [9.615, 0.488, 8.578]]}}, "run_times": ["melt and quench on the learned potential PET-MAD-S 1.6 (with VASP's single points, to correct its pressure), 5 runs (99 to 102 atoms): 4,245 to 8,058 s each on 4 vCPUs (AMD EPYC, Intel Xeon).", "r²SCAN+rVV10 relaxation in VASP, 6 runs (99 to 102 atoms): 340 to 834 s each on 16 vCPUs (AMD EPYC, Intel Xeon).", "r²SCAN response to a field in VASP, 4 runs (102 atoms): 1,096 to 2,165 s each on 16 vCPUs (AMD EPYC, Intel Xeon).", "r²SCAN+rVV10 force constants in VASP, 4 runs (102 atoms): 559 to 1,172 s each on 16 vCPUs (AMD EPYC, Intel Xeon).", "r²SCAN+rVV10 elastic constants in VASP, 6 runs (99 to 102 atoms): 813 to 1,940 s each on 16 vCPUs (AMD EPYC, Intel Xeon).", "HSE06 levels in VASP, 4 runs (102 atoms): 239 to 443 s each on 16 vCPUs (AMD EPYC).", "r²SCAN optical spectrum in VASP, 4 runs (102 atoms): 602 to 959 s each on 16 vCPUs (AMD EPYC, Intel Xeon).", "melt and quench on the learned potential PET-MAD-S 1.6 (102 atoms): 8,757 s on 4 vCPUs (AMD EPYC)."]}